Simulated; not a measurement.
{"formula": "In2O3", "space_group": "R-3c", "property": "point defect", "of": {"defect": "S on O's site"}, "method": {"name": "DD-RSH-CAM supercell at one k-point, with the atoms held where r²SCAN left them after a search in PBEsol, and corrected for its size", "program": "VASP 6.6.1, with our DFT code for the band gap and the permittivities, and pydefect 0.10.1 for the correction", "known_error": "This sort of defect wasn't checked systematically, but donors' levels deeper than 0.1 eV were 0.4 eV from measured ones on average, and anion vacancies' 0.2 eV."}, "notes": ["Charges from +4 to −2 were calculated, in a supercell of 60 atoms whose images lie 9.7 Å apart. There, at one mean-value k-point, away from Γ, VASP relaxed 22 defect structures with PBEsol, and then, with r²SCAN, the best at each charge that the defect held. A relaxation stops, often at its first step in the second functional, once it is predicted to gain under 4 meV more in the first or 8 meV in the second, and that gain is counted. One that runs out of steps may have up to 50 meV left. The size correction (after Kumagai and Oba) uses a static permittivity of 11.1 to 14.0 by axis.", "No charge more positive than +4 was calculated, though it may reach one, so a level may be missing. An electron that might trap itself beside it wasn't sought. Only the nearest neighbours are listed, so longer bonds may be left out.", "In our tests on nine oxides of Zn, Cd or main-group metals, DD-RSH-CAM's gap was always wider than the measured one, by 0.7 eV on average. So this gap may be too wide, and levels may lie nearer one edge or both than is given.", "The remaining notes are on the crystal's structure and ground state.", "The measured crystal that matches it was made under high pressure, and may be only metastable at normal pressure.", "A real form can lie above another if it is made at high pressure or temperature. DFT can also misrank two forms, as r²SCAN puts rutile above anatase, and hcp Co above bcc.", "The gap of an oxide of Zn, Cd, In or tetravalent Sn in r²SCAN is often half the real one."], "caution": "Some of these results are doubtful; see the notes after them.", "values": {"host_band_gap_eV": 3.7, "stable_charges": [4, 2, 0], "further_charges_may_be_stable": true, "transition_levels": [{"charges": "+4/+2", "above_valence_band_eV": 1.95, "below_conduction_band_eV": 1.76}, {"charges": "+2/0", "above_valence_band_eV": 2.1, "below_conduction_band_eV": 1.61}]}, "structure": {"cell": {"a": 5.508, "c": 14.561}, "sites": [["In", "12c", 0, 0, 0.143], ["O", "18e", 0.2966, 0, 0.25]], "relaxed_in": "r²SCAN", "starting_structure": "a measured one from the Crystallography Open Database"}, "ground_state": {"method": "r²SCAN", "program": "our DFT code", "energy_above_hull_meV_per_atom": 21, "magnetic_order": "none"}, "notes_on_the_results": {"notes": ["VASP then ran DD-RSH-CAM on six of the defect's structures and on the perfect cell, with the atoms held. Those are the states that were stable in r²SCAN or might become so, and the hybrid hasn't tested any other charge. The valence-band top is the perfect cell's highest level, moved by r²SCAN's step from its k-point to the true top, and the gap of 3.7 eV is DD-RSH-CAM's by our DFT code. DD-RSH-CAM's share of exact exchange falls from 100% at short range to 22% at long range, which is the inverse of the crystal's electronic permittivity, and is half way between at 0.3 Å.", "As the Fermi level rises through the gap, the defect's charge goes from +4 to +2, then 0. (+4/+2) lies 1.95 eV above the valence-band top and 1.76 eV below the conduction-band bottom. It takes more than one electron at once (negative U), and there the charge +3 lies 0.94 eV higher. (+2/0) lies 2.10 eV above the valence-band top and 1.61 eV below the conduction-band bottom. It takes more than one electron at once (negative U), and there the charge +1 lies 0.64 eV higher. No negative state was found to be stable in the gap.", "Counting from the valence-band top, the study from r²SCAN's energies, in HSE06's gap of 2.7 eV, has (+4/+2) at 1.07 eV; (+2/0) at 1.31 eV. That puts (+4/+2) 1.66 eV and (+2/0) 1.43 eV below HSE06's conduction-band bottom.", "At a charge of 0, it has 4 In at 2.34 to 2.48 Å, where O had 4 In at 2.13 to 2.26 Å. At a charge of +2, it has 1 O at 1.70 Å, where O had 4 In at 2.13 to 2.26 Å (of which 4 In are now 2.36 to 3.35 Å away), and lies 1.0 Å off the site. At a charge of +4, it has 2 O at 1.61 Å, where O had 4 In at 2.13 to 2.26 Å (of which 4 In are now 2.54 to 3.75 Å away), and lies 1.4 Å off the site, and one O atom has moved 0.8 Å towards the defect's site.", "At a charge of +4, DD-RSH-CAM leaves a force of 1.7 eV/Å, net of any in the perfect cell, on an atom, so that state might gain up to some tenths of an eV by relaxing.", "The remaining notes are on the crystal's structure and ground state.", "The crystal lies 21 meV per atom above another structure of this formula, a measured one (COD 2310009) in space group Ia-3."]}, "run_times": {"this_property": ["Our DFT code, r²SCAN DFPT permittivity and Born charges with their ground state (10 atoms, 5×5×5 k-mesh, further k-points of its own for the field's response): 57 s on 4 vCPUs (Intel Xeon 6975P-C).", "Our DFT code, RPA@r²SCAN dielectric matrix at one q-point with its ground state (10 atoms, 4 k-points, 1,145 empty bands, 150 eV screening cutoff): 6 s on 16 vCPUs (AMD EPYC).", "Our DFT code, DD-RSH-CAM single point (10 atoms, 4×4×4 k-mesh): 13 s on 16 vCPUs (AMD EPYC).", "Our DFT code, DD-RSH-CAM's screened stand-in single point with band energies (10 atoms, 4×4×4 k-mesh, bands at 1 k-point): 38 s on 16 vCPUs (Intel Xeon).", "Our DFT code, r²SCAN single point (10 atoms, 4×4×4 k-mesh): 6 s on 4 vCPUs (Intel Xeon Platinum 8488C).", "Our DFT code, HSE06 single point with band energies, 2 runs (10 atoms, 4×4×4 k-mesh, bands at 1 k-point): 9 to 13 s each on 16 vCPUs (AMD EPYC).", "Our DFT code, r²SCAN single point with band energies (10 atoms, 196 k-points, bands at 4 k-points): 11 s on 4 vCPUs (Intel Xeon).", "Our DFT code, r²SCAN DFPT Γ-point phonons, permittivity and Born charges with their ground state (10 atoms, 5×5×5 k-mesh, further k-points of its own for the field's response): 52 s on 4 vCPUs (Intel Xeon 6975P-C).", "pydefect, finite-size charge corrections, 36 runs: 2 to 4 s each on 4 vCPUs, summing to 77 s.", "Its runs, timed or not, include those on the perfect crystal, and the semilocal search for the defect's structures."]}}